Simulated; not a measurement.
{"formula": "SrCuF5", "space_group": "C2/c", "property": "electronic permittivity and Born charges", "method": {"name": "HSE06 perturbation theory, with the ions held, on the structure from r²SCAN, in its magnetic order", "program": "dft", "known_error": "In our tests of HSE06 on 15 magnetic insulators, beside four in which it gave no value or didn't finish, the electronic permittivity was typically 6% from the measured one, and no crystal's mean error was much over 10%, except in two compounds of Eu, whose values were 20 and 51% too high."}, "notes": ["The indices and the reflectance, at normal incidence, hold well below the gap and above the vibrations, and the polarisability is by Clausius and Mossotti's relation. A single permittivity is a mean over directions, and the single index and the reflectance follow from the mean electronic permittivity. The principal indices are listed lowest first, and the birefringence is their spread.", "Tensors have x along a and y in the plane of a and b, and a Born tensor is that of the atom at its site's listed position, with a row for each direction of the field. An element's sites are numbered in the structure's order.", "The structure's stability wasn't tested in HSE06.", "The remaining notes are on the crystal's structure and ground state.", "r²SCAN can choose the wrong magnetic order, or give one to a crystal that really has none."], "caution": "Some of these results are doubtful; see the notes after them.", "structure": {"cell": {"a": 9.237, "b": 6.624, "c": 7.688, "beta": 114.76}, "sites": [["Sr", "4e", 0, 0.4523, 0.25], ["Cu", "4a", 0, 0, 0], ["F", "4e", 0, 0.0559, 0.25], ["F", "8f", 0.0195, 0.2809, -0.0226], ["F", "8f", 0.2183, 0.0291, 0.6127]], "relaxed_in": "r²SCAN", "starting_structure": "a calculated one from the Alexandria database"}, "values": {"electronic_permittivity": 2.6, "refractive_index": 1.61, "principal_refractive_indices": [1.56, 1.607, 1.672], "birefringence": 0.111, "reflectance_below_the_gap": 0.055, "electronic_polarisability_Å3_per_formula_unit": 8.88, "electronic_permittivity_tensor": [[2.62, 0, -0.08], [0, 2.43, 0], [-0.08, 0, 2.76]], "born_charges_e": [{"site": "Sr", "mean": 2.69, "tensor": [[2.83, 0, 0.18], [0, 2.77, 0], [0.21, 0, 2.47]]}, {"site": "Cu", "mean": 2.93, "tensor": [[2.73, -0.23, -0.39], [-0.02, 2.68, 0.06], [-0.4, 0.37, 3.4]]}, {"site": "F1", "mean": -1.21, "tensor": [[-0.73, 0, 0.88], [0, -0.67, 0], [0.88, 0, -2.23]]}, {"site": "F2", "mean": -1.12, "tensor": [[-0.61, -0.12, 0.2], [-0.06, -1.82, 0.08], [0.2, 0.11, -0.93]]}, {"site": "F3", "mean": -1.09, "tensor": [[-1.8, -0.14, -0.54], [-0.1, -0.57, -0.04], [-0.55, -0.03, -0.89]]}]}, "ground_state": {"method": "r²SCAN", "program": "dft", "energy_above_hull_meV_per_atom": 12, "magnetic_order": "antiferromagnetic"}, "notes_on_the_results": {"notes": ["Where the gap without exact exchange is narrow or closed, as it is here, HSE06's electronic permittivity can be far off.", "The remaining notes are on the crystal's structure and ground state.", "The crystal's relaxation moved far from the starting structure.", "Against the structure on which the magnetic orders were first compared, the lowest one's relaxation strains the crystal by up to 19.6% and shifts atoms by up to 0.75 Å.", "Without a U, the gap in r²SCAN of a compound with moments on an open d shell can be several times too narrow."]}, "run_times": {"this_property": ["HSE06 single point (28 atoms, 24 k-points, spin-polarised): 83 s on 16 vCPUs (Intel Xeon).", "HSE06 DFPT permittivity and Born charges with their ground state (28 atoms, 24 k-points, further k-points of its own for the field's response, spin-polarised): 17 min on 32 vCPUs (Intel Xeon).", "Together these used 9.6 vCPU-hours."]}}